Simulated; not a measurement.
{"formula": "Sr2Al6O11", "space_group": "Pnnm", "property": "self-trapping of a carrier as a small polaron", "of": {"carrier": "electron"}, "method": {"name": "r²SCAN supercell at one k-point, searched from several distortions in PBEsol, with the carrier's self-interaction avoided by taking its energy from an orbital of the distorted, neutral cell and its forces from a run with a twentieth of it", "program": "VASP 6.6.1, with our DFT code for the permittivities", "known_error": "In 34 cases in oxides and halides, of which only three were free holes, it agreed with measurement on whether a carrier traps itself."}, "notes": ["Only a few of the crystal's bonds and sites were distorted, so a trap elsewhere isn't ruled out.", "The remaining notes are on the crystal's structure and ground state.", "The gap in r²SCAN is typically 20 to 30% too narrow, by our tests."], "structure": {"cell": {"a": 4.883, "b": 21.936, "c": 8.404}, "sites": [["Sr", "4g", 0.0392, 0.1545, 0], ["Sr", "4g", 0.3818, 0.6386, 0], ["Al", "2a", 0, 0, 0], ["Al", "2c", 0, 0.5, 0], ["Al", "4e", 0, 0, 0.3331], ["Al", "8h", 0.0085, 0.4256, 0.321], ["Al", "8h", 0.1191, 0.286, 0.2054], ["O", "4g", 0.062, 0.2966, 0], ["O", "4g", 0.3294, 0.4551, 0], ["O", "4g", 0.3267, 0.0558, 0], ["O", "8h", 0.0033, 0.6537, 0.3187], ["O", "8h", 0.0246, 0.7843, 0.2629], ["O", "8h", 0.1504, 0.9513, 0.163], ["O", "8h", 0.1773, 0.5482, 0.1583]], "relaxed_in": "r²SCAN", "starting_structure": "a measured one from the Crystallography Open Database"}, "values": {"trapping_energy_eV": 0.0}, "ground_state": {"method": "r²SCAN", "program": "our DFT code", "energy_above_hull_meV_per_atom": 0, "magnetic_order": "none"}, "notes_on_the_results": {"notes": ["The supercell has 152 atoms, and its images lie 9.7 Å apart. In that cell, at one mean-value k-point, away from Γ, VASP relaxed five starting distortions with PBEsol, in which none bound the electron, and then the likeliest of them with r²SCAN. In r²SCAN, at that k-point, the undistorted cell's lowest empty orbital is 62% on O, 21% on Sr and 17% on Al, counting only what lies within spheres about the atoms, which would miss much of it if it is s-like.", "No self-trapped electron was found. From the likeliest starting structure it spread too far to count as localised in both functionals, even when the forces that it exerts on the atoms were artificially increased. So the trapping energy is given as 0. A large polaron, wider than the cell, isn't ruled out.", "A starting distortion around a single atom was calculated for Sr and Al, and for no other element. A lower state may have been missed, since the starting structures covered two of the five sites of Al."]}, "run_times": {"this_property": ["Our DFT code, r²SCAN single point (76 atoms, 12 k-points): 35 s on 4 vCPUs (Intel Xeon 6975P-C).", "Our DFT code, r²SCAN DFPT Γ-point phonons, permittivity and Born charges with their ground state (76 atoms, 12 k-points, further k-points of its own for the field's response): 8.7 min on 16 vCPUs (AMD EPYC).", "pydefect, finite-size charge corrections, 2 runs: 4 s each on 4 vCPUs (Intel Xeon)."]}}